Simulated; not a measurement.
{"formula": "CoAs3", "space_group": "Im-3", "property": "formation and cohesive energy", "units": {"formation energy": "eV per atom", "cohesive energy": "eV per atom"}, "notes": ["The measured volume is a single paper's, mostly at room temperature, and other papers' can differ from it by 1 or 2%.", "These energies are for 0 K, without zero-point motion, and without spin–orbit coupling unless their method names it.", "The starting structure is a measured one from the Crystallography Open Database, with 16 atoms in the primitive cell.", "A method without structure_from relaxed the crystal itself. Its time sums all of its runs on this crystal, with any search of magnetic orders. A method with structure_from starts from that ground state, whose runs its time leaves out, and so does one with relaxed_again_from, which then relaxes the crystal by its own method. Runs on elements and free atoms, which many crystals share, are mostly left out too. Machines differ, so like runs' times can differ severalfold. K-points are counted before symmetry."], "calculated": {"the local density approximation": [{"method": "LDA", "program": "our DFT code", "notes": ["Its PAW files were made for PBE, and in tests two programs' LDA formation energies typically differed by 0.01 eV per atom, and by 0.02 in oxides."], "values": {"formation energy": -0.384}, "volume_above_measured_percent": -3.8, "vCPU_hours": 0.24, "longest_run": "Our DFT code, LDA single point (16 atoms, 5×5×5 k-mesh, spin-polarised, light settings): 23 s on 4 vCPUs (Intel Xeon)"}], "GGAs": [{"method": "AM05", "program": "VASP 6.6.1", "values": {"formation energy": -0.356}, "volume_above_measured_percent": -2.1}, {"method": "BLYP", "program": "our DFT code", "values": {"formation energy": -0.155}, "volume_above_measured_percent": 9.5, "vCPU_hours": 0.35, "longest_run": "Our DFT code, BLYP relaxation (16 atoms, 6×6×6 k-mesh, 5 steps): 33 s on 16 vCPUs (Intel Xeon)"}, {"method": "PBE", "program": "VASP 6.6.1", "values": {"formation energy": -0.301}, "volume_above_measured_percent": 2.8}, {"method": "PBE", "program": "our DFT code", "values": {"formation energy": -0.303}, "volume_above_measured_percent": 2.5, "vCPU_hours": 0.73, "longest_run": "Our DFT code, PBE single point with band energies (16 atoms, 6×6×6 k-mesh, bands at 151 k-points): 67 s on 16 vCPUs (Intel Xeon)"}, {"method": "PBEsol", "program": "our DFT code", "values": {"formation energy": -0.354}, "volume_above_measured_percent": -1.6, "vCPU_hours": 0.24, "longest_run": "Our DFT code, PBEsol single point (16 atoms, 5×5×5 k-mesh, spin-polarised, light settings): 24 s on 4 vCPUs (Intel Xeon)"}, {"method": "PBEsol", "program": "VASP 6.6.1", "values": {"formation energy": -0.353}, "volume_above_measured_percent": -1.6}, {"method": "revPBE", "program": "our DFT code", "values": {"formation energy": -0.232}, "volume_above_measured_percent": 4.2, "vCPU_hours": 0.21, "longest_run": "Our DFT code, revPBE single point with band energies (16 atoms, 6×6×6 k-mesh, bands at 59 k-points): 21 s on 4 vCPUs (AMD EPYC)"}, {"method": "RPBE", "program": "our DFT code", "values": {"formation energy": -0.21}, "volume_above_measured_percent": 4.8, "vCPU_hours": 0.25, "longest_run": "Our DFT code, RPBE single point (16 atoms, 5×5×5 k-mesh, spin-polarised, light settings): 27 s on 4 vCPUs (AMD EPYC)"}], "GGAs with dispersion forces": [{"method": "BEEF-vdW", "program": "VASP 6.6.1", "values": {"formation energy": -0.2}, "volume_above_measured_percent": 4.6}, {"method": "optB86b-vdW", "program": "VASP 6.6.1", "values": {"formation energy": -0.307}, "volume_above_measured_percent": 0.8}, {"method": "optB88-vdW", "program": "VASP 6.6.1", "values": {"formation energy": -0.282}, "volume_above_measured_percent": 3.1}, {"method": "PBE+D3", "program": "our DFT code", "values": {"formation energy": -0.331}, "volume_above_measured_percent": -0.9, "vCPU_hours": 0.59, "longest_run": "Our DFT code, PBE+D3 single point with band energies (16 atoms, 6×6×6 k-mesh, bands at 57 k-points): 98 s on 4 vCPUs (Intel Xeon)"}, {"method": "rev-vdW-DF2", "program": "VASP 6.6.1", "values": {"formation energy": -0.301}, "volume_above_measured_percent": 1.4}, {"method": "revPBE+D3", "program": "our DFT code", "values": {"formation energy": -0.334}, "volume_above_measured_percent": -2.6, "vCPU_hours": 0.28, "longest_run": "Our DFT code, revPBE+D3 single point (16 atoms, 5×5×5 k-mesh, spin-polarised, light settings): 27 s on 4 vCPUs (AMD EPYC)"}, {"method": "rVV10", "program": "VASP 6.6.1", "values": {"formation energy": -0.223}, "volume_above_measured_percent": 6.4}, {"method": "vdW-DF-cx", "program": "VASP 6.6.1", "values": {"formation energy": -0.326}, "volume_above_measured_percent": -0.9}, {"method": "vdW-DF2", "program": "VASP 6.6.1", "values": {"formation energy": -0.118}, "volume_above_measured_percent": 14.9}, {"method": "vdW-DF3-opt2", "program": "VASP 6.6.1", "values": {"formation energy": -0.305}, "volume_above_measured_percent": 1.1}], "meta-GGAs": [{"method": "LAK", "program": "VASP 6.6.1", "values": {"formation energy": -0.117}, "volume_above_measured_percent": 5.4}, {"method": "MS2", "program": "VASP 6.6.1", "values": {"formation energy": -0.37}, "volume_above_measured_percent": -1.7, "notes_on_the_results": {"notes": ["Its formation energy is from ferromagnetic fcc Co (space group Fm-3m, not its usual form) and grey As (space group R-3m)."]}}, {"method": "OFR2", "program": "VASP 6.6.1", "notes": ["In our tests this functional took one or more elements, which it isn't run on, to energies that seem too low by over 0.1 eV per atom. A compound could do the same."], "values": {"formation energy": -0.362}, "volume_above_measured_percent": -1.1}, {"method": "revTPSS", "program": "VASP 6.6.1", "notes": ["In our tests this functional took one or more elements, which it isn't run on, to energies that seem too low by over 0.1 eV per atom. A compound could do the same."], "values": {"formation energy": -0.316}, "volume_above_measured_percent": -1.1}, {"method": "r²SCAN", "program": "our DFT code", "values": {"formation energy": -0.285, "cohesive energy": 3.62}, "volume_above_measured_percent": 0.2, "vCPU_hours": 0.11, "longest_run": "Our DFT code, r²SCAN relaxation (16 atoms, 4×4×4 k-mesh, 4 steps): 20 s on 4 vCPUs (AMD EPYC)", "notes_on_the_results": {"notes": ["Its formation energy is from ferromagnetic fcc Co (space group Fm-3m, lower in r²SCAN than its usual form) and black As (space group Cmce, not its usual form)."]}}, {"method": "r²SCAN", "program": "VASP 6.6.1", "values": {"formation energy": -0.287, "cohesive energy": 3.6}, "volume_above_measured_percent": 0.1, "notes_on_the_results": {"notes": ["Its formation energy is from ferromagnetic fcc Co (space group Fm-3m, lower in r²SCAN than its usual form) and black As (space group Cmce, not its usual form)."]}}, {"method": "r²SCAN", "program": "ABINIT 10.8.3", "values": {"formation energy": -0.285}, "volume_above_measured_percent": 0.4, "notes_on_the_results": {"notes": ["Its formation energy is from ferromagnetic fcc Co (space group Fm-3m, lower in r²SCAN than its usual form) and black As (space group Cmce, not its usual form)."]}}, {"method": "r²SCAN+D3", "program": "our DFT code", "values": {"formation energy": -0.317}, "volume_above_measured_percent": -1.4, "vCPU_hours": 0.13, "longest_run": "Our DFT code, r²SCAN+D3 relaxation (16 atoms, 4×4×4 k-mesh, 5 steps): 26 s on 4 vCPUs (AMD EPYC)"}, {"method": "r²SCAN+D4", "program": "our DFT code", "values": {"formation energy": -0.312}, "volume_above_measured_percent": -0.9, "vCPU_hours": 0.13, "longest_run": "Our DFT code, r²SCAN+D4 relaxation (16 atoms, 4×4×4 k-mesh, 5 steps): 26 s on 4 vCPUs (AMD EPYC)"}, {"method": "r²SCAN+rVV10", "program": "our DFT code", "values": {"formation energy": -0.304, "cohesive energy": 3.85}, "volume_above_measured_percent": -0.7, "vCPU_hours": 0.21, "longest_run": "Our DFT code, r²SCAN+rVV10 single point (16 atoms, 32 k-points, spin-polarised): 30 s on 4 vCPUs (AMD EPYC)", "notes_on_the_results": {"notes": ["Its formation energy is from ferromagnetic fcc Co (space group Fm-3m, lower in r²SCAN+rVV10 than its usual form) and grey As (space group R-3m)."]}}, {"method": "r²SCAN-L", "program": "VASP 6.6.1", "notes": ["In our tests this functional took one or more elements, which it isn't run on, to energies that seem too low by over 0.1 eV per atom. A compound could do the same."], "values": {"formation energy": -0.278}, "volume_above_measured_percent": 2.3, "notes_on_the_results": {"notes": ["Its formation energy is from ferromagnetic fcc Co (space group Fm-3m, not its usual form) and grey As (space group R-3m)."]}}], "hybrid functionals": [{"method": "B3LYP", "program": "our DFT code", "values": {"formation energy": -0.147}, "volume_above_measured_percent": 4.9, "vCPU_hours": 4.7, "longest_run": "Our DFT code, B3LYP single point with band energies (16 atoms, 4×4×4 k-mesh, bands at 2 k-points): 3.7 min on 16 vCPUs (AMD EPYC)"}, {"method": "HSE06", "program": "our DFT code", "values": {"formation energy": -0.259}, "volume_above_measured_percent": -1.0, "vCPU_hours": 1.9, "longest_run": "Our DFT code, HSE06 single point (16 atoms, 3×3×3 k-mesh, spin-polarised): 79 s on 16 vCPUs (Intel Xeon)"}, {"method": "HSE06+D3", "program": "our DFT code", "values": {"formation energy": -0.326}, "volume_above_measured_percent": -5.0, "vCPU_hours": 2.3, "longest_run": "Our DFT code, HSE06+D3 relaxation (16 atoms, 3×3×3 k-mesh, 5 steps): 1.9 min on 16 vCPUs (AMD EPYC)"}, {"method": "HSEsol", "program": "our DFT code", "values": {"formation energy": -0.336}, "volume_above_measured_percent": -3.6, "vCPU_hours": 2.1, "longest_run": "Our DFT code, HSEsol relaxation (16 atoms, 3×3×3 k-mesh, 5 steps): 2.6 min on 16 vCPUs (Intel Xeon)"}, {"method": "PBE0", "program": "our DFT code", "values": {"formation energy": -0.26}, "volume_above_measured_percent": -1.0, "vCPU_hours": 1.9, "longest_run": "Our DFT code, PBE0 relaxation (16 atoms, 3×3×3 k-mesh, 4 steps): 90 s on 16 vCPUs (AMD EPYC)"}, {"method": "r²SCAN0", "program": "our DFT code", "values": {"formation energy": -0.201}, "volume_above_measured_percent": -1.8, "vCPU_hours": 1.8, "longest_run": "Our DFT code, r²SCAN0 relaxation (16 atoms, 3×3×3 k-mesh, 5 steps): 99 s on 16 vCPUs (AMD EPYC)", "notes_on_the_results": {"notes": ["Its formation energy is from hcp Co (space group P6_3/mmc, antiferromagnetic in the lowest state that our search found in r²SCAN0, unlike the real metal) and grey As (space group R-3m)."]}}, {"method": "r²SCANh", "program": "our DFT code", "values": {"formation energy": -0.253}, "volume_above_measured_percent": -0.8, "vCPU_hours": 2.5, "longest_run": "Our DFT code, r²SCANh single point with band energies (16 atoms, 4×4×4 k-mesh, bands at 2 k-points): 2.0 min on 16 vCPUs (Intel Xeon)"}]}, "without_a_value": [{"methods": ["PBE+U in our DFT code"], "why": "It ran, and gave no value of this that we count."}, {"methods": ["SCAN in VASP"], "why": "Our set-up doesn't run it."}]}